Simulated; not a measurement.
{"material": "amorphous SiO₂/largely crystalline HfO₂ with an oxide layer of 75% Ge and 25% In", "family": "dipole layers between amorphous silica and largely crystalline hafnia", "design": {"dopant": "In", "codopant": "Ge", "share": 75}, "added_cations_1e14_per_cm2": {"Ge": 5.44, "In": 1.81}, "method": "Learned potentials made this structure. NEP89 quenched the two films, and PET-MAD relaxed them, and then, with every mass set to 25 u, melted the middle of the stack at 5000 K, held it at 3200 K for 4.5 ps, cooled it to 1400 K in 9 ps and then to 100 K, and relaxed it. r²SCAN at 500 eV (PAW, Γ point, dipole correction) then relaxed it for up to 12 steps, towards 0.12 eV/Å. Atoms tagged 0 stayed where the potentials put them, and those tagged 2 moved as one body. The undoped stacks' and crystalline oxides' values were calculated beforehand in the DFT code, with the same PAW files. A threshold shift is the vacuum step of a blank, which is the same stack with a layer of HfO₂, less this stack's.", "check_against_measurements": "This method missed its check: for six elements, differences between mean shifts were 0.32 V off, where 0.25 was allowed and predicting no change gives 0.44. That supports a large change's direction, and not its size. The other quantities are unchecked. No measured shift was compared for Ge. No measured shift was compared for In.", "limits": "There is no silicon channel, gate metal or fixed charge, and the layer was put at the interface by hand. The potentials have no explicit long-range electrostatics. PET-MAD's energies favour large dipoles more than r²SCAN's do, so it probably exaggerates differences between layers. The slab's free faces can set its gap. The melt's height is fixed by an assumed volume for each oxide, which the added thickness mostly repeats.", "note": "This is one small glass. Its step scatters from glass to glass by 0.6 to 1.2 V, depending on the layer, so only the mean of many is a prediction. A state's shares are as the DFT code divides it among the atoms, and another division would give other shares.", "zero_of_the_shifts": "The blank only adds HfO₂ to HfO₂, which should shift nothing, yet its vacuum step lies 0.26 ± 0.05 V from that of the stack with no layer, for an unknown cause. So the zero of these shifts is unsure by about that much, and those from the blank were mostly more negative than the measured ones. This layer's mean shift is negative from the blank and positive from the stack with no layer, so the calculation doesn't show which way it moves a threshold.", "threshold_shift_of_all_cells_V": {"mean": -0.107, "standard_error": 0.071, "cells": 124, "mean_from_the_stack_with_no_layer": 0.168}, "r2SCAN": {"vacuum_step_hafnia_less_silica_eV": -0.964, "slab_gap_eV": 3.623, "highest_filled_state_shares": {"O": 0.94, "Si": 0.0, "Hf": 0.05, "Ge": 0.0, "In": 0.0}, "lowest_empty_state_shares": {"O": 0.59, "Si": 0.02, "Hf": 0.11, "Ge": 0.12, "In": 0.16}, "threshold_shift_V": 0.19, "largest_force_left_eV_per_angstrom": 0.117, "dopants": {"Ge": {"effective_coordination_number": 4.11, "oxygen_bond_angstrom": 1.766, "share_of_its_oxygens_on_Si": 0.13, "share_of_its_oxygens_on_Hf": 0.7}, "In": {"effective_coordination_number": 4.86, "oxygen_bond_angstrom": 2.116, "share_of_its_oxygens_on_Si": 0.2, "share_of_its_oxygens_on_Hf": 0.6}}, "Si_O_Si_bridges": 45, "oxygens_on_one_Si": 6, "O_O_bonds": 0}, "structure_from_the_learned_potentials": {"cell_angstrom": [10.5, 10.5, 29.0], "elements": "O O O O O O Si O O O O Si O Si O O O O O O Si Si O O O Si O O Si Si O O Si O O O Si Si O O O Si O Si O Si O O O O O Si Si Si O O Si Si O Si O Si O Si O O O Si O O O Si O O O Hf O O O Hf Hf Hf O O O Hf Hf O O O O O O O O O O O Hf O O Hf O Hf O Hf O O Hf Hf O O Hf O O Hf Hf Hf O O O O O Hf Hf Hf O O O O O O Hf O O O Hf Hf O O Hf Hf O O O Ge O Ge O O O O O Ge O O Ge O O O O O O In Ge In Ge", "tags": "10001101011011010100010001101011110100110100101110011000110110110010001012112222121121221212222111111221211221212112211222212111121221121112221211111111111111111111111", "positions_angstrom": [[0.554, 3.831, 19.864], [0.661, 9.747, 8.149], [6.392, 0.08, 5.884], [7.056, 6.276, 7.774], [9.055, 0.987, 11.72], [6.602, 4.522, 9.738], [3.548, 4.322, 8.396], [1.048, 0.277, 12.783], [1.014, 5.761, 5.526], [2.101, 8.894, 10.288], [3.61, 9.716, 12.833], [2.032, 4.522, 5.825], [6.075, 8.295, 12.685], [6.562, 9.827, 9.88], [0.21, 8.219, 6.031], [8.847, 2.354, 9.505], [8.786, 9.761, 6.874], [3.554, 5.367, 9.585], [6.623, 9.384, 8.298], [3.448, 2.837, 9.043], [7.683, 5.137, 8.705], [5.167, 9.665, 12.384], [4.848, 4.446, 7.427], [6.923, 8.059, 5.949], [3.56, 4.6, 5.173], [10.366, 5.952, 9.478], [4.879, 4.539, 11.694], [0.083, 6.417, 7.938], [1.62, 10.123, 9.397], [8.781, 2.547, 7.898], [7.707, 9.214, 10.872], [2.284, 4.458, 11.822], [2.051, 9.621, 13.384], [1.975, 9.653, 14.95], [0.452, 0.403, 5.771], [0.445, 2.67, 11.968], [10.4, 6.648, 6.327], [6.131, 1.59, 6.451], [0.382, 4.48, 10.003], [8.781, 6.181, 14.576], [1.228, 3.154, 5.376], [0.727, 4.174, 11.565], [7.602, 1.926, 7.011], [0.953, 1.858, 6.337], [0.632, 6.892, 10.547], [5.069, 4.354, 5.82], [8.762, 5.89, 9.695], [5.172, 9.701, 10.719], [7.088, 2.766, 11.584], [2.431, 1.623, 6.947], [10.278, 2.245, 7.391], [0.212, 1.106, 11.7], [7.979, 1.724, 10.716], [3.51, 1.493, 8.139], [5.62, 2.829, 5.5], [5.017, 1.381, 7.605], [7.671, 8.592, 12.398], [6.429, 4.227, 11.334], [8.871, 6.285, 5.841], [3.528, 5.284, 11.205], [0.763, 0.703, 10.237], [7.275, 6.494, 6.182], [7.228, 5.128, 12.397], [1.846, 7.677, 11.288], [2.263, 4.556, 7.437], [8.531, 4.134, 7.766], [6.913, 0.893, 9.864], [10.399, 9.663, 6.704], [6.222, 5.468, 5.427], [3.064, 0.186, 8.948], [3.214, 6.83, 11.559], [7.186, 9.444, 6.763], [5.768, 7.117, 18.068], [3.994, 10.187, 23.815], [2.065, 9.318, 18.1], [9.384, 8.072, 19.653], [9.23, 2.54, 21.813], [7.49, 7.747, 23.769], [7.496, 10.19, 23.817], [5.741, 3.788, 23.397], [5.509, 2.826, 19.773], [7.493, 1.13, 22.292], [0.142, 7.534, 15.766], [7.599, 1.469, 19.989], [3.992, 2.494, 23.764], [7.516, 0.626, 14.597], [3.996, 6.374, 22.291], [9.243, 0.01, 22.003], [10.284, 5.068, 12.649], [3.991, 4.937, 23.823], [0.682, 9.082, 20.161], [2.236, 2.534, 21.812], [0.496, 4.934, 23.827], [9.238, 7.788, 21.811], [5.745, 0.011, 22.0], [7.426, 6.692, 20.129], [7.171, 3.995, 19.762], [2.158, 1.171, 18.401], [2.306, 2.752, 19.682], [3.789, 6.878, 15.827], [1.84, 6.727, 17.983], [5.746, 9.039, 23.389], [5.739, 2.538, 21.809], [8.585, 8.069, 15.794], [7.491, 4.939, 23.827], [9.073, 3.027, 19.717], [0.36, 1.311, 20.116], [0.486, 2.492, 23.767], [9.24, 3.789, 23.401], [5.769, 8.224, 19.778], [5.745, 5.258, 22.007], [4.022, 1.342, 20.182], [7.493, 6.377, 22.297], [4.038, 6.755, 20.221], [1.061, 2.076, 15.982], [2.247, 9.036, 23.39], [0.497, 6.371, 22.294], [7.828, 0.151, 18.412], [3.849, 2.824, 15.85], [2.252, 7.783, 21.805], [7.486, 2.496, 23.77], [4.0, 7.745, 23.763], [9.245, 5.262, 22.015], [2.356, 7.77, 19.676], [3.993, 1.125, 22.29], [0.572, 5.218, 18.374], [2.023, 4.64, 14.913], [9.748, 9.843, 18.322], [0.408, 6.553, 20.076], [0.502, 7.742, 23.761], [5.96, 9.948, 18.578], [2.245, 5.256, 22.004], [9.244, 9.041, 23.395], [9.11, 4.819, 18.664], [2.052, 3.887, 17.82], [0.494, 10.183, 23.82], [7.28, 5.609, 18.405], [3.976, 0.012, 18.29], [3.934, 3.908, 19.741], [2.241, 0.008, 22.001], [0.492, 1.124, 22.294], [2.242, 3.788, 23.397], [9.092, 2.048, 17.823], [5.746, 7.787, 21.805], [4.357, 9.301, 16.71], [0.835, 10.452, 18.979], [6.181, 4.335, 17.205], [8.684, 5.872, 12.865], [6.681, 7.584, 15.644], [1.424, 8.221, 12.749], [8.659, 7.285, 17.772], [5.271, 1.841, 17.973], [10.158, 4.329, 16.469], [5.44, 2.902, 16.54], [8.709, 7.386, 12.094], [7.932, 10.032, 16.314], [5.146, 7.722, 16.444], [8.288, 9.255, 13.802], [6.395, 1.945, 15.492], [9.037, 1.917, 14.892], [6.102, 0.291, 13.122], [7.771, 9.207, 19.894], [3.921, 9.179, 19.779], [0.304, 5.652, 14.909], [9.89, 2.563, 16.257], [2.166, 8.134, 16.275], [2.234, 3.402, 16.106]]}, "structure_after_r2SCAN": {"cell_angstrom": [10.5, 10.5, 29.0], "elements": "O O O O O O Si O O O O Si O Si O O O O O O Si Si O O O Si O O Si Si O O Si O O O Si Si O O O Si O Si O Si O O O O O Si Si Si O O Si Si O Si O Si O Si O O O Si O O O Si O O O Hf O O O Hf Hf Hf O O O Hf Hf O O O O O O O O O O O Hf O O Hf O Hf O Hf O O Hf Hf O O Hf O O Hf Hf Hf O O O O O Hf Hf Hf O O O O O O Hf O O O Hf Hf O O Hf Hf O O O Ge O Ge O O O O O Ge O O Ge O O O O O O In Ge In Ge", "tags": "10001101011011010100010001101011110100110100101110011000110110110010001012112222121121221212222111111221211221212112211222212111121221121112221211111111111111111111111", "positions_angstrom": [[0.467, 3.526, 19.625], [0.661, 9.747, 8.149], [6.392, 0.08, 5.884], [7.056, 6.276, 7.774], [9.006, 0.9, 11.7], [6.591, 4.48, 9.702], [3.548, 4.322, 8.396], [0.998, 0.249, 12.819], [1.014, 5.761, 5.526], [2.132, 8.779, 10.196], [3.551, 9.648, 12.756], [2.032, 4.522, 5.825], [6.002, 8.181, 12.572], [6.509, 9.799, 9.86], [0.21, 8.219, 6.031], [8.816, 2.287, 9.492], [8.786, 9.761, 6.874], [3.541, 5.386, 9.569], [6.623, 9.384, 8.298], [3.448, 2.837, 9.043], [7.683, 5.137, 8.705], [5.1, 9.559, 12.293], [4.848, 4.446, 7.427], [6.923, 8.059, 5.949], [3.56, 4.6, 5.173], [10.361, 5.901, 9.451], [4.801, 4.397, 11.624], [0.083, 6.417, 7.938], [1.642, 10.065, 9.388], [8.781, 2.547, 7.898], [7.662, 9.149, 10.804], [2.215, 4.39, 11.723], [2.006, 9.569, 13.346], [1.973, 9.541, 14.912], [0.452, 0.403, 5.771], [0.396, 2.592, 11.879], [10.4, 6.648, 6.327], [6.131, 1.59, 6.451], [0.343, 4.394, 9.888], [8.703, 6.002, 14.464], [1.228, 3.154, 5.376], [0.669, 4.085, 11.454], [7.602, 1.926, 7.011], [0.953, 1.858, 6.337], [0.65, 6.786, 10.542], [5.069, 4.354, 5.82], [8.759, 5.867, 9.697], [5.102, 9.604, 10.636], [7.098, 2.746, 11.578], [2.431, 1.623, 6.947], [10.278, 2.245, 7.391], [0.164, 1.021, 11.698], [7.947, 1.673, 10.709], [3.51, 1.493, 8.139], [5.62, 2.829, 5.5], [5.017, 1.381, 7.605], [7.601, 8.471, 12.294], [6.364, 4.161, 11.286], [8.871, 6.285, 5.841], [3.483, 5.224, 11.185], [0.752, 0.578, 10.267], [7.275, 6.494, 6.182], [7.08, 5.124, 12.345], [1.845, 7.616, 11.255], [2.263, 4.556, 7.437], [8.531, 4.134, 7.766], [6.826, 0.87, 9.907], [10.399, 9.663, 6.704], [6.222, 5.468, 5.427], [3.064, 0.186, 8.948], [3.189, 6.757, 11.608], [7.186, 9.444, 6.763], [5.702, 6.87, 17.831], [3.882, 9.874, 23.566], [1.987, 9.027, 17.888], [9.302, 7.779, 19.43], [9.119, 2.228, 21.564], [7.378, 7.434, 23.52], [7.384, 9.877, 23.569], [5.63, 3.475, 23.148], [5.398, 2.557, 19.539], [7.381, 0.817, 22.044], [0.088, 7.386, 15.524], [7.495, 1.207, 19.746], [3.88, 2.181, 23.516], [7.478, 0.46, 14.446], [3.885, 6.062, 22.043], [9.132, -0.302, 21.755], [10.187, 4.958, 12.508], [3.879, 4.625, 23.574], [0.58, 8.792, 19.933], [2.125, 2.221, 21.563], [0.385, 4.621, 23.578], [9.126, 7.475, 21.563], [5.634, -0.302, 21.751], [7.319, 6.407, 19.896], [7.06, 3.719, 19.524], [2.041, 0.883, 18.146], [2.209, 2.449, 19.442], [3.742, 6.626, 15.566], [1.729, 6.447, 17.732], [5.634, 8.726, 23.141], [5.627, 2.225, 21.56], [8.536, 7.889, 15.652], [7.38, 4.626, 23.578], [8.978, 2.76, 19.491], [0.246, 1.0, 19.875], [0.375, 2.179, 23.519], [9.128, 3.476, 23.153], [5.674, 7.961, 19.544], [5.633, 4.946, 21.759], [3.915, 1.046, 19.934], [7.381, 6.065, 22.048], [3.93, 6.46, 19.966], [1.009, 1.866, 15.723], [2.135, 8.723, 23.141], [0.385, 6.059, 22.046], [7.736, -0.124, 18.214], [3.784, 2.654, 15.499], [2.141, 7.47, 21.556], [7.374, 2.183, 23.521], [3.888, 7.432, 23.514], [9.133, 4.949, 21.766], [2.269, 7.48, 19.438], [3.881, 0.812, 22.041], [0.491, 4.926, 18.15], [1.941, 4.463, 14.7], [9.661, 9.536, 18.063], [0.314, 6.253, 19.841], [0.39, 7.43, 23.513], [5.86, 9.731, 18.391], [2.133, 4.943, 21.756], [9.132, 8.728, 23.146], [9.02, 4.542, 18.45], [2.007, 3.614, 17.589], [0.383, 9.87, 23.572], [7.195, 5.335, 18.185], [3.87, -0.263, 18.06], [3.82, 3.623, 19.581], [2.13, -0.305, 21.752], [0.38, 0.811, 22.046], [2.131, 3.475, 23.149], [9.048, 1.798, 17.598], [5.634, 7.474, 21.556], [4.31, 9.03, 16.504], [0.736, 10.154, 18.732], [6.05, 4.107, 16.998], [8.599, 5.766, 12.749], [6.645, 7.364, 15.423], [1.355, 8.201, 12.673], [8.597, 7.0, 17.556], [5.045, 1.624, 17.724], [10.11, 4.106, 16.272], [5.311, 2.689, 16.317], [8.645, 7.279, 11.982], [7.83, 9.839, 16.143], [5.098, 7.461, 16.202], [8.239, 9.106, 13.68], [6.356, 1.744, 15.359], [8.993, 1.748, 14.67], [6.058, 0.184, 12.98], [7.683, 8.914, 19.654], [3.828, 8.889, 19.546], [0.232, 5.474, 14.744], [9.848, 2.339, 16.053], [2.122, 7.872, 16.058], [2.174, 3.194, 15.855]]}, "run_times": ["melt and quench of 2 cells with the learned potential PET-MAD, 64 runs (167 atoms): 2,345 to 8,513 s each on 4 vCPUs (AMD EPYC, Intel Xeon).", "r²SCAN relaxation, 126 runs (167 atoms): 116 to 744 s each on 16 vCPUs (AMD EPYC, Intel Xeon).", "HSE06 single point, 4 runs (167 atoms): 436 to 985 s each on 16 vCPUs (AMD EPYC, Intel Xeon).", "r²SCAN relaxation (167 atoms): 988 s on 16 vCPUs (Intel Xeon)."]}